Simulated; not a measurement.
{"formula": "GdLuO3", "space_group": "Pnma", "property": "Mössbauer parameters", "of": {"nucleus": "155Gd"}, "method": {"name": "r²SCAN", "program": "dft", "known_error": "In our tests its isomer shifts missed 17 measured ones by 0.02 mm/s on average, of a range of 0.7."}, "notes": ["The parameters are for atoms at rest. Velocities are for the γ ray of 86.5 keV. The coupling is eQVzz, for the ground level's tabulated quadrupole moment Q of +1270 mb (Stone, IAEA, INDC(NDS)-0833, 2021).", "The isomer shift is against a source in SmPd₃, from the density at the nucleus by a straight line that is fitted to the measured shifts of 17 sites. Thirteen of those sites are in closely related silicides, and none is in an oxide. In our tests on three metals, Vzz was 0.4 to 1.6 times the measured one.", "Spin–orbit coupling is left out, which can move the gradients at and beside Gd and Lu. In our tests it moved some heavy elements' by next to nothing, and Bi's in Bi₂Se₃ by over half.", "The gradients are those of the magnetic state, whose order, uneven filling of the orbitals or slight distortion can give a site a gradient or an asymmetry that the structure's symmetry forbids.", "The remaining notes are on the crystal's structure and ground state.", "The gap in r²SCAN is typically 20 to 30% too narrow, by our tests.", "r²SCAN can choose the wrong magnetic order, or give one to a crystal that really has none."], "caution": "The crystal's structure or ground state is in some doubt; see the notes after the results.", "structure": {"cell": {"a": 5.905, "b": 8.263, "c": 5.632}, "sites": [["Gd", "4c", 0.0563, 0.25, 0.4805], ["Lu", "4a", 0, 0, 0], ["O", "4c", 0.4319, 0.25, 0.6406], ["O", "8d", 0.191, 0.5742, 0.6874]], "relaxed_in": "r²SCAN", "starting_structure": "a calculated one from the Materials Project"}, "values": {"sites": {"Gd": {"isomer_shift_mm_per_s": 0.52, "quadrupole_coupling_mm_per_s": -9.38, "Vzz_1e21_V_per_m2": -21.3, "asymmetry": 0.72, "Vzz_axis": "towards a neighbouring O"}}}, "ground_state": {"method": "r²SCAN", "program": "dft", "energy_above_hull_meV_per_atom": 46, "magnetic_order": "antiferromagnetic"}, "notes_on_the_results": {"notes": ["No hyperfine field is given, since in our tests at Eu and Gd its contact part was 3 to 8 times the whole measured field.", "The remaining notes are on the crystal's structure and ground state.", "Another structure of this formula, one built by analogy with a form of GdErO₃, in space group C2, lies 35 meV per atom below the crystal."]}, "run_times": {"this_property": ["r²SCAN single point with electric field gradients (20 atoms, 150 k-points, spin-polarised): 74 s on 16 vCPUs (AMD EPYC)."]}}